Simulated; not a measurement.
{"reaction": "[Mo(H₂O)₆]³⁺ + C₃H₂O₄²⁻ ⇌ [Mo(C₃H₂O₄)(H₂O)₄]⁺ + 2 H₂O", "what": "Binding of C₃H₂O₄²⁻, to give Mo(III) with 1 × malonate, at a net charge of +1", "ligand": {"name": "malonate", "as_a_neutral_molecule": "C₃H₄O₄", "SMILES_without_its_movable_protons,_and_with_its_donors_numbered": "[O-:1]C(=[O:2])CC([O-:3])=[O:4]"}, "about": "An equilibrium in water at 25 °C and infinite dilution, of the sort that decides what wet etches, cleans and polishes dissolve and keep in solution. A complex here has one central atom, and is given in its lowest form found, with whatever number of bound waters that has. Ions and ligands are crossed to fill series, so many of these species would really precipitate, polymerise or react further, or form too slowly to be seen, and none of that is considered.", "series": ["Binding of C₃H₂O₄²⁻, to give M(III) with 1 × malonate, at a net charge of +1", "Binding of L, with a charge of −2, to give Mo(III) with 1 × L, at a net charge of +1", "Binding of C₃H₂O₄²⁻, to give Mo(III) with n × malonate, at a net charge of +3 − 2n"], "method": {"solvent": "There are two models of the water, both inside a continuum. The fuller one gives each solute 12 explicit outer waters, beyond any that are bound to its centre. The other has no outer waters. The continuum has no hydrogen bonds, and hydrates small or highly charged ions too weakly, so without outer waters a reaction that neutralises charge is often too favourable by many powers of ten.", "structures": "The learned potential OrbMol-v2, with a cheap continuum and corrections from DFT, searched the number of bound waters, the donors, the protons' places, the shape and the conformation. The lowest forms were then relaxed in B3LYP-D4 by PySCF, in C-PCM water with SMD's radii, with def2-SVP on H to F, def2-TZVP on heavier atoms (less the main groups' f functions), and diffuse functions on N, chalcogens and halogens. They were ranked by their free energy in ωB97M-V, the main method, less 8 kJ/mol for each bound water, which is our estimate of its gain from outer waters. The lowest was given outer waters, as were any close second and any likely form with one or two more bound waters, which may last only among outer ones. The lowest of those was then taken, by that method and the potential's vibrations, or by DFT's own where those were in doubt. It's used in every method. The model with no outer waters uses the form from which that cluster was begun, which needn't be its own lowest. Except under its clusters, a species is described below as it is with no outer waters.", "outer_waters": "The learned potential searched about 250 arrangements of the outer waters on that form, and B3LYP-D4 relaxed the whole of the likeliest cluster in which the solute keeps its protons and ligands. Its vibrations are from one-sided differences of DFT's forces, less the potential's estimate of their anharmonic error. A solute X has the chemical potential of X(H₂O)₁₂, less that of (H₂O)₁₂ at a twelfth of the liquid's concentration. One minimum so stands for the liquid's many arrangements. Bound waters may come off as it relaxes, which leaves more than 12 outer ones, and those further ones are subtracted at water's own chemical potential. The solute's conformation isn't searched again among the waters, so it may keep an inner hydrogen bond that they would really open. A free ligand, or an ion with only water's ligands, usually has the mean of two or three independent searches. Any CCSD(T) value with outer waters is ωB97M-V's, plus what CCSD(T) changes in the reaction without them, in which each proton is for this counted as H₃O⁺ less H₂O. There is none if a species has another form among the waters.", "free_energies": "All methods share the terms for nuclear motion: a rigid rotor with B3LYP-D4's unscaled harmonic vibrations, from differences of its forces, with Grimme's free-rotor entropy for modes under about 100 cm⁻¹. Small imaginary wavenumbers, which waters' nearly free turns often give, count as real. The terms include the spin's multiplicity and the symmetry number, which for a complex and its clusters is that of its donors on the nearest ideal polyhedron, halved if it's chiral and its ligand isn't. A linear complex has the whole molecule's, if that is larger. Other forms, conformers and orbital degeneracy aren't counted. Solutes are at 1 mol/L, and water is the pure liquid.", "stand_ins": "So it searched again, with a closed-shell element standing in for the centre, for the outer waters of [Mo(H₂O)₆]³⁺, and for the outer waters of [Mo(C₃H₂O₄)(H₂O)₄]⁺. DFT relaxed both results with the real element, and the second was taken if it was clearly lower or a new form.", "energies": "Final energies are single points by PySCF, in the def2-TZVPD basis with density fitting, in SMD's continuum of water at 25 °C, with SMD18's radii for Br and I and at least 2 Å for each metal. Elements past Kr have def2's scalar-relativistic core potentials, and there is no other relativity, no spin–orbit coupling and no counterpoise correction. The second continuum is C-PCM, with 1.2 times the van der Waals radii (1.32 Å for H, and at least 2.4 Å for metals) and no surface tensions. The values in a vacuum are on the same structures. There most ions with two or more negative charges don't bind their last electrons, which only the basis holds in. Open shells are unrestricted. Several fillings of the centre's open shell were tried where its levels lie close.", "water": "With outer waters, a water molecule's chemical potential is the step from (H₂O)₁₂ to (H₂O)₁₃, by the means of about 16 searches of each. Without them, it's that of one molecule in the continuum, at 55.34 mol/L.", "properties": "Charges, spins and Wiberg's bond orders are of ωB97M-V's orbitals in SMD, in intrinsic atomic orbitals that are built on the free atoms' Hartree–Fock orbitals. The frontier levels are that calculation's too, where the lowest empty one is often a diffuse state, and the dipole is about the centre of mass.", "tests": "Of 464 species that were searched again with twice the starts, 13 came out over 14 kJ/mol lower with outer waters, which is 2.5 powers of ten in a constant, and 13 as much higher. The largest fall was 25 kJ/mol. Of 925 searches of outer waters on ions that had several, 1 ended over 25 kJ/mol above their middle one, or the lower of two. Such a stray is left out, but wouldn't be noticed in a complex with a ligand, which nearly always has only one. In 189 reactions with no outer waters, ωB97M-V/def2-QZVPPD was 2.9 kJ/mol from the main method on average (4.2% of their free energies' mean size). In 189 reactions with no outer waters, ωB97M-V by Psi4 was 0.9 kJ/mol from the main method on average (1.3% of their free energies' mean size).", "runs": "The runs below include those on rival forms, whose warnings needn't apply to the forms that are used."}, "results": [{"model": "with 12 outer waters", "equation": "[Mo(H₂O)₆]³⁺ + C₃H₂O₄²⁻ ⇌ [Mo(C₃H₂O₄)(H₂O)₄]⁺ + 2 H₂O", "known_error": "Against 553 binding constants that were measured, or follow from measured constants, ωB97M-V's values with 12 outer waters were 2.5 powers of ten off on average (50% of their mean size), with a mean error of +1.8. The other methods' average misses were: PBE0-D3(BJ) 3.3, r²SCAN-D4 2.9, CCSD(T) 2.5 (on 131). Between like-charged cases that differ only in the ion or the ligand, the 2741 changes were off by 67% of their measured mean size, and 92% of the 1754 of a power of ten or more had the right sign. Within one oxidation state, the 2708 changes were off by 67% of their measured mean size, and 92% of the 1736 of a power of ten or more had the right sign. The check of ωB97M-V, whose marks were 2 powers of ten, 50% and 85%, was missed. For the 172 with a ligand that we class, like this one, as binding by two donors, the mean error was +2.3, with a standard deviation of 1.8. For the 22 with this case's charges, the mean error was +1.6, with a standard deviation of 1.7. For the 6 with this ligand, the mean error was +1.2, with a standard deviation of 2.1. Too few have this ion to give an error for those.", "scatter": "Independent searches of one solute's outer waters scatter by about 6 kJ/mol, which here is a standard deviation of about 1.3 in the value.", "log₁₀ K of binding": {"ωB97M-V": 15.7, "PBE0-D3(BJ)": 17.7, "r²SCAN-D4": 17.1}, "agreement": "The 3 methods agree in sign, and span 2.0, or 13% of ωB97M-V's value. They share the structures and the model of the water, whose errors aren't in that spread."}, {"model": "with no outer waters", "equation": "[Mo(H₂O)₆]³⁺ + C₃H₂O₄²⁻ ⇌ [Mo(C₃H₂O₄)(H₂O)₄]⁺ + 2 H₂O", "known_error": "Against 553 binding constants that were measured, or follow from measured constants, ωB97M-V's values with no outer waters were 9.3 powers of ten off on average (185% of their mean size), with a mean error of +9.3. The other methods' average misses were: PBE0-D3(BJ) 10.0, r²SCAN-D4 10.1, LC-ωPBE-D3(BJ) 10.4, CCSD(T) 9.1 (on 188). Between like-charged cases that differ only in the ion or the ligand, the 2741 changes were off by 121% of their measured mean size, and 93% of the 1754 of a power of ten or more had the right sign. Within one oxidation state, the 2708 changes were off by 120% of their measured mean size, and 93% of the 1736 of a power of ten or more had the right sign. The check of ωB97M-V, whose marks were 2 powers of ten, 50% and 85%, was missed. For the 172 with a ligand that we class, like this one, as binding by two donors, the mean error was +9.8, with a standard deviation of 4.6. For the 22 with this case's charges, the mean error was +14.4, with a standard deviation of 6.3. For the 6 with this ligand, the mean error was +11.8, with a standard deviation of 3.9. Too few have this ion to give an error for those.", "log₁₀ K of binding": {"ωB97M-V": 24.0, "PBE0-D3(BJ)": 25.2, "r²SCAN-D4": 25.4, "LC-ωPBE-D3(BJ)": 24.3}, "agreement": "The 4 methods agree in sign, and span 1.4, or 6% of ωB97M-V's value. They share the structures and the model of the water, whose errors aren't in that spread.", "in_another_continuum": {"ωB97M-V in C-PCM": 36.6}}], "free_energy's_parts_kJ_per_mol": {"ωB97M-V energy in a vacuum": -2388.1, "ωB97M-V SMD solvation": 2258.5, "B3LYP-D4 nuclear motion, with spin and symmetry": -7.3, "total with no outer waters": -136.9, "ωB97M-V change to the model with outer waters": 47.5, "total with 12 outer waters": -89.4}, "species": [{"species": "[Mo(H₂O)₆]³⁺", "spin": "quartet", "spins_tried": ["quartet"], "ωB97M-V_⟨S²⟩": 3.757, "coordination_number": 6, "shape": "octahedral", "bonds_to_the_centre": [{"donor": "H₂O", "B3LYP-D4_lengths_Å": [2.133, 2.134, 2.134, 2.136, 2.136, 2.136], "ωB97M-V_bond_orders": [0.38, 0.38, 0.38, 0.38, 0.38, 0.38]}], "ωB97M-V_charges_e": {"Mo": 1.62, "H₂O, on average": 0.23}, "ωB97M-V_spin_on_the_centre": 2.89, "most_positive_proton": {"on": "O", "ωB97M-V_charge_e": 0.454, "B3LYP-D4_bond_length_Å": 0.974}, "ωB97M-V_levels_eV": {"highest filled": -9.803, "lowest empty": 0.199}, "ωB97M-V_dipole_D": 5.13, "ωB97M-V_SMD_solvation_energy_kJ_per_mol": -1944.8, "B3LYP-D4_zero_point_energy_kJ_per_mol": 392.1, "symmetry_number": 24, "searched": {"relaxations by the learned potential": 264, "constitutions ranked by DFT": 4, "forms that DFT began to relax": 4}, "its_clusters_with_outer_waters": [{"hydrogen_bonds_given_to_the_outer_waters": 12, "hydrogen_bonds_taken_from_them": 3, "ωB97M-V_charge_on_them_e": 0.94, "B3LYP-D4_bonds_to_the_centre_Å": {"H₂O": [2.128, 2.128, 2.134, 2.15, 2.156, 2.162]}, "ωB97M-V_chemical_potential_less_that_with_no_outer_waters_kJ_per_mol": -83.3}, {"hydrogen_bonds_given_to_the_outer_waters": 12, "hydrogen_bonds_taken_from_them": 3, "ωB97M-V_charge_on_them_e": 0.89, "B3LYP-D4_bonds_to_the_centre_Å": {"H₂O": [2.122, 2.141, 2.144, 2.147, 2.154, 2.155]}, "ωB97M-V_chemical_potential_less_that_with_no_outer_waters_kJ_per_mol": -73.2}, {"hydrogen_bonds_given_to_the_outer_waters": 12, "hydrogen_bonds_taken_from_them": 3, "ωB97M-V_charge_on_them_e": 0.94, "B3LYP-D4_bonds_to_the_centre_Å": {"H₂O": [2.114, 2.132, 2.141, 2.143, 2.169, 2.171]}, "ωB97M-V_chemical_potential_less_that_with_no_outer_waters_kJ_per_mol": -76.7}]}, {"species": "C₃H₂O₄²⁻", "spin": "singlet", "ωB97M-V_most_negative_donor's_charge_e": -0.79, "ωB97M-V_levels_eV": {"highest filled": -9.178, "lowest empty": 1.145}, "ωB97M-V_dipole_D": 4.65, "ωB97M-V_SMD_solvation_energy_kJ_per_mol": -908.0, "B3LYP-D4_zero_point_energy_kJ_per_mol": 134.9, "symmetry_number": 1, "searched": {"relaxations by the learned potential": 176, "constitutions ranked by DFT": 1, "forms that DFT began to relax": 2}, "its_clusters_with_outer_waters": [{"hydrogen_bonds_given_to_the_outer_waters": 0, "hydrogen_bonds_taken_from_them": 9, "ωB97M-V_charge_on_them_e": -0.65, "ωB97M-V_chemical_potential_less_that_with_no_outer_waters_kJ_per_mol": -29.5}, {"hydrogen_bonds_given_to_the_outer_waters": 0, "hydrogen_bonds_taken_from_them": 9, "ωB97M-V_charge_on_them_e": -0.65, "ωB97M-V_chemical_potential_less_that_with_no_outer_waters_kJ_per_mol": -34.2}, {"hydrogen_bonds_given_to_the_outer_waters": 0, "hydrogen_bonds_taken_from_them": 9, "ωB97M-V_charge_on_them_e": -0.63, "ωB97M-V_chemical_potential_less_that_with_no_outer_waters_kJ_per_mol": -34.3}]}, {"species": "[Mo(C₃H₂O₄)(H₂O)₄]⁺", "spin": "quartet", "spins_tried": ["quartet"], "ωB97M-V_⟨S²⟩": 3.758, "coordination_number": 6, "shape": "octahedral", "opposite_each_other": ["H₂O and H₂O", "H₂O and carboxyl O of C₃H₂O₄", "H₂O and carboxyl O of C₃H₂O₄"], "bonds_to_the_centre": [{"donor": "carboxyl O of C₃H₂O₄", "B3LYP-D4_lengths_Å": [2.046, 2.046], "ωB97M-V_bond_orders": [0.51, 0.51]}, {"donor": "H₂O", "B3LYP-D4_lengths_Å": [2.159, 2.162, 2.185, 2.186], "ωB97M-V_bond_orders": [0.35, 0.34, 0.31, 0.31]}], "ωB97M-V_charges_e": {"Mo": 1.52, "C₃H₂O₄": -1.32, "H₂O, on average": 0.2}, "ωB97M-V_spin_on_the_centre": 2.84, "most_positive_proton": {"on": "O", "ωB97M-V_charge_e": 0.448, "B3LYP-D4_bond_length_Å": 0.973}, "ωB97M-V_levels_eV": {"highest filled": -8.727, "lowest empty": 0.428}, "ωB97M-V_dipole_D": 25.01, "ωB97M-V_SMD_solvation_energy_kJ_per_mol": -532.6, "B3LYP-D4_zero_point_energy_kJ_per_mol": 405.0, "symmetry_number": 2, "searched": {"relaxations by the learned potential": 220, "constitutions ranked by DFT": 20, "forms that DFT began to relax": 8}, "B3LYP-D4_harmonic_wavenumbers_cm⁻¹": "45 58 69 78 90 93 110 116 124 133 136 148 166 193 216 243 322 346 368 375 392 396 422 437 447 458 466 471 566 642 647 650 667 686 738 815 954 967 980 1171 1298 1306 1381 1402 1578 1587 1588 1597 1636 1662 3050 3166 3718 3720 3722 3725 3790 3792 3794 3796", "B3LYP-D4_atoms_Å": "Mo 0.000 0.000 0.000; O -0.076 -1.679 -1.166; C 0.740 -2.076 -2.098; O 0.498 -3.062 -2.798; C 2.050 -1.315 -2.275; C 1.976 0.208 -2.305; O 1.266 0.804 -1.392; O 2.611 0.841 -3.151; H 2.680 -1.577 -1.406; H 2.558 -1.672 -3.177; O -1.449 -0.794 1.431; O -1.673 0.809 -1.105; O 1.667 -0.790 1.120; O 0.098 1.770 1.278; H 1.585 -0.810 2.090; H 0.680 2.492 0.983; H -1.455 1.398 -1.849; H -1.226 -0.751 2.377; H -2.365 1.262 -0.592; H 1.993 -1.668 0.854; H -0.740 2.189 1.541; H -1.779 -1.695 1.269", "its_clusters_with_outer_waters": [{"hydrogen_bonds_given_to_the_outer_waters": 8, "hydrogen_bonds_taken_from_them": 4, "ωB97M-V_charge_on_them_e": 0.48, "B3LYP-D4_bonds_to_the_centre_Å": {"carboxyl O of C₃H₂O₄": [2.06, 2.093], "H₂O": [2.139, 2.144, 2.147, 2.16]}, "ωB97M-V_chemical_potential_less_that_with_no_outer_waters_kJ_per_mol": -81.0}], "the_first_cluster's_B3LYP-D4_atoms_Å": "Mo 0.000 0.000 0.000; O 0.244 -1.625 -1.242; C 1.248 -1.990 -1.955; O 1.205 -3.010 -2.667; C 2.529 -1.169 -1.881; C 2.362 0.345 -1.933; O 1.512 0.900 -1.134; O 3.060 1.011 -2.715; H 2.985 -1.404 -0.903; H 3.220 -1.490 -2.667; O -1.606 -1.012 0.997; O -1.447 0.777 -1.383; O 1.405 -0.825 1.386; O -0.180 1.741 1.266; H 1.211 -0.577 2.337; H 0.202 2.541 0.814; H -1.159 1.469 -2.053; H -1.765 -0.803 1.956; H -2.309 1.080 -0.984; H 1.419 -1.827 1.354; H -1.090 1.974 1.595; H -1.588 -2.002 0.887; O -1.972 -0.121 3.488; H -2.626 -0.507 4.090; H -2.346 0.739 3.175; O -2.680 2.118 2.136; H -3.203 1.895 1.323; H -3.002 2.975 2.452; O -1.332 -3.956 -2.156; H -0.405 -3.714 -2.411; H -1.543 -4.777 -2.625; O -3.791 1.357 -0.208; H -4.194 0.445 -0.250; H -4.409 1.947 -0.666; O 0.763 -0.107 3.868; H -0.223 -0.118 3.850; H 1.015 -0.742 4.555; O -0.796 2.558 -3.212; H 0.149 2.849 -3.307; H -1.304 3.375 -3.100; O -1.383 -3.646 0.553; H -1.424 -3.842 -0.418; H -1.973 -4.281 0.985; O 1.110 3.516 -0.279; H 0.511 3.988 -0.878; H 1.386 2.718 -0.783; O -4.644 -1.190 -0.452; H -3.990 -1.433 -1.159; H -4.353 -1.677 0.334; O 1.300 -3.471 1.196; H 1.498 -3.961 2.008; H 0.342 -3.631 1.018; O 1.812 3.301 -3.548; H 2.326 2.533 -3.196; H 2.047 4.043 -2.969; O -2.816 -1.580 -2.431; H -2.205 -0.859 -2.183; H -2.291 -2.408 -2.362"}], "run_times": ["a search by a learned potential (OrbMol-v2, with a cheap continuum), with single points by B3LYP-D4 in C-PCM water in PySCF, 3 runs (3 to 19 atoms): 18 to 160 s each on 8 vCPUs (AMD EPYC).", "relaxation of the likeliest forms by B3LYP-D4 in C-PCM water, in PySCF (19 atoms): 290 s on 8 vCPUs (AMD EPYC).", "a search by a learned potential (OrbMol-v2, with a cheap continuum), with single points and forces by B3LYP-D4 in C-PCM water in PySCF (19 atoms): 157 s on 8 vCPUs (AMD EPYC).", "relaxation of the likeliest forms by B3LYP-D4 in C-PCM water, in PySCF, 2 runs (3 to 9 atoms): 17 to 71 s each on 4 vCPUs (AMD EPYC).", "vibrations by B3LYP-D4 in C-PCM water, in PySCF, 2 runs (3 to 9 atoms): 5 to 139 s each on 4 vCPUs (AMD EPYC).", "def2-TZVPD single points in PySCF, in four functionals in SMD water, and in ωB97M-V also in C-PCM and a vacuum, 11 runs (3 to 25 atoms): 11 to 1,403 s each on 4 vCPUs (AMD EPYC, Intel Xeon).", "vibrations by B3LYP-D4 in C-PCM water, in PySCF, 2 runs (19 to 22 atoms): 240 to 734 s each on 16 vCPUs (AMD EPYC, Intel Xeon).", "a search of outer waters by a learned potential (OrbMol-v2, with a cheap continuum), 7 runs (45 to 58 atoms): 555 to 1,246 s each on 32 vCPUs (AMD EPYC, Intel Xeon).", "relaxation with outer waters by B3LYP-D4 in C-PCM water, in PySCF, 9 runs (45 to 55 atoms): 764 to 1,372 s each on 16 vCPUs (AMD EPYC, Intel Xeon).", "a search of outer waters by a learned potential (OrbMol-v2, with a cheap continuum), with a closed-shell stand-in for the centre, 4 runs (55 to 58 atoms): 1,264 to 1,913 s each on 32 vCPUs (AMD EPYC, Intel Xeon).", "vibrations with outer waters by B3LYP-D4 in C-PCM water, in PySCF, 16 runs (45 to 58 atoms): 1,426 to 4,613 s each on 32 vCPUs (AMD EPYC, Intel Xeon).", "def2-TZVPD single points in PySCF, in three functionals in SMD water, 6 runs (45 to 55 atoms): 601 to 1,323 s each on 16 vCPUs (AMD EPYC).", "a search by a learned potential (OrbMol-v2, with a cheap continuum), with single points and forces by B3LYP-D4 in C-PCM water in PySCF (25 atoms): 843 s on 16 vCPUs (Intel Xeon).", "relaxation of the likeliest forms by B3LYP-D4 in C-PCM water, in PySCF (25 atoms): 1,538 s on 16 vCPUs (Intel Xeon).", "relaxation with outer waters by B3LYP-D4 in C-PCM water, in PySCF, 2 runs (58 atoms): 985 to 1,030 s each on 32 vCPUs (AMD EPYC).", "def2-TZVPD single points in PySCF, in three functionals in SMD water (58 atoms): 1,206 s on 32 vCPUs (AMD EPYC)."]}